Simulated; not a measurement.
{"formula": "C6H10S2", "space_group": "P2_1/c", "property": "Bader charges", "method": {"name": "r²SCAN+rVV10, with Bader's analysis of the density", "program": "our DFT code", "known_error": "In our tests on over 100 crystals, our DFT code's and VASP's mean charges of an element differed by 0.01 e in the median, and by about 0.3 e at most, in perchlorates, where our DFT code's match a calculation with all the electrons."}, "notes": ["Sites are numbered by element in the order of the structure's list, and are given only where an element's atoms differ by 0.05 e or more.", "A Bader charge is not an oxidation state: in a salt it's usually smaller, and in an alloy it also counts how the atoms share the space.", "Our own script averages the atoms' charges, and gives any maximum of the density on a bond between two like atoms of a non-metal or metalloid to those atoms.", "The remaining notes are on the crystal's structure and ground state.", "In a crystal of molecules, the gap in r²SCAN+rVV10 was typically 35 to 45% narrower than by G₀W₀ in our tests."], "structure": {"cell": {"a": 5.243, "b": 13.642, "c": 11.258, "beta": 111.14}, "sites": [["C", "4e", 0.0192, 0.1402, 0.0709], ["C", "4e", 0.1556, 0.6599, 0.5632], ["C", "4e", 0.157, 0.0675, 0.6992], ["C", "4e", 0.2497, 0.0886, 0.1042], ["C", "4e", 0.2904, 0.0626, 0.6187], ["C", "4e", 0.4241, 0.1485, 0.5858], ["H", "4e", 0.0461, 0.6729, 0.3565], ["H", "4e", 0.0578, 0.0039, 0.7211], ["H", "4e", 0.1011, 0.614, 0.6296], ["H", "4e", 0.1463, 0.1362, 0.7461], ["H", "4e", 0.3162, 0.0556, 0.0324], ["H", "4e", 0.2979, -0.006, 0.5708], ["H", "4e", 0.3734, 0.6503, 0.5806], ["H", "4e", 0.3769, 0.077, 0.203], ["H", "4e", 0.3685, 0.6322, 0.9105], ["H", "4e", 0.4306, 0.2117, 0.6459], ["S", "4e", 0.1422, 0.7103, 0.1068], ["S", "4e", 0.2551, 0.1854, 0.4174]], "relaxed_in": "r²SCAN+rVV10", "starting_structure": "a measured one from the Crystallography Open Database"}, "values": {"mean_charges_e": {"C": -0.08, "H": 0.06, "S": -0.05}, "charges_of_unlike_sites_e": {"C1": -0.06, "C2": -0.09, "C3": -0.1, "C4": -0.08, "C5": -0.05, "C6": -0.1}, "mean_basin_volumes_Å3": {"C": 11.5, "H": 6.8, "S": 25.1}}, "ground_state": {"method": "r²SCAN+rVV10", "program": "our DFT code", "energy_above_hull_meV_per_atom": 161, "magnetic_order": "none"}, "notes_on_the_results": {"notes": ["The remaining notes are on the crystal's structure and ground state.", "Its volume ends 7% smaller than in the measured structure from which it began. The calculation leaves out thermal and zero-point expansion."]}, "run_times": {"this_property": ["Our DFT code, r²SCAN+rVV10 single point with Bader charges (72 atoms, 56 k-points): 20 s on 16 vCPUs (AMD EPYC)."]}}